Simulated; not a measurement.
{"formula": "RbCr(C2O4)2·2H2O", "space_group": "C2/m", "property": "dielectric response", "method": {"name": "r²SCAN+U (U = 1 eV on Cr) finite displacements for the vibrations and the Born charges, by forces and Berry phases, and HSE06 perturbation theory for the electronic permittivity, at 0 K, in its magnetic order", "program": "dft", "known_error": "In our tests of this method on magnetic insulators in which HSE06 gave a value, most of them with a U, the electronic permittivity was typically 5% from the measured one (12 crystals, whose mean errors reached 10%), and the static one typically 7% (15, many measured at room temperature, whose mean errors reached 21%), but no tested crystal was molecular or hydrogen-bonded."}, "notes": ["Perturbation theory here doesn't take r²SCAN with spin, so the electronic permittivity is HSE06's, on the same structure.", "Harmonic stretches of bonds to H lie several per cent above the real ones.", "Any group that turns in the real crystal, and would add to the static permittivity, is held here in one orientation.", "The indices and the reflectance, at normal incidence, hold well below the gap and above the vibrations, and the polarisability is by Clausius and Mossotti's relation. A single permittivity is a mean over directions, and the single index and the reflectance follow from the mean electronic permittivity. The principal indices are listed lowest first, and the birefringence is their spread.", "Tensors have x along a and y in the plane of a and b, and a Born tensor is that of the atom at its site's listed position, with a row for each direction of the field. An element's sites are numbered in the structure's order.", "The listed frequencies are harmonic, at Γ and transverse, with each degenerate set given once. Stability away from Γ wasn't calculated.", "The remaining notes are on the crystal's structure and ground state.", "In our tests on oxides, the gap in r²SCAN with a U missed measured ones by 0.5 eV on average, and was about as often too wide as too narrow.", "r²SCAN+U can choose the wrong magnetic order, or give one to a crystal that really has none."], "caution": "The crystal's structure or ground state is in some doubt; see the notes after the results.", "values": {"static_permittivity": 4.33, "electronic_permittivity": 2.33, "ionic_permittivity": 2.01, "refractive_index": 1.53, "principal_refractive_indices": [1.395, 1.53, 1.641], "birefringence": 0.246, "reflectance_below_the_gap": 0.043, "electronic_polarisability_Å3_per_formula_unit": 17.9, "static_permittivity_tensor": [[3.74, 0, -0.54], [0, 4.45, 0], [-0.54, 0, 4.81]], "electronic_permittivity_tensor": [[2.07, 0, -0.28], [0, 2.34, 0], [-0.28, 0, 2.57]], "born_charges_e": [{"site": "Rb", "mean": 1.36, "tensor": [[1.2, 0, -0.2], [0, 1.24, 0], [-0.13, 0, 1.65]]}, {"site": "Cr", "mean": 2.69, "tensor": [[2.89, 0, -0.52], [0, 2.01, 0], [-0.34, 0, 3.19]]}, {"site": "H", "mean": 0.69, "tensor": [[0.47, -0.48, 0.11], [-0.43, 1.28, -0.38], [0.05, -0.31, 0.33]]}, {"site": "C", "mean": 1.46, "tensor": [[0.8, 0.03, -0.83], [-0.07, 1.09, 0.17], [-0.91, -0.06, 2.48]]}, {"site": "O1", "mean": -1.18, "tensor": [[-1.38, 0, -0.32], [0, -1.52, 0], [-0.2, 0, -0.64]]}, {"site": "O2", "mean": -1.41, "tensor": [[-0.83, 0.11, 0.61], [0.21, -1.38, -0.07], [0.62, 0.28, -2.04]]}, {"site": "O3", "mean": -1.16, "tensor": [[-0.77, 0.19, 0.45], [0.11, -1.05, -0.35], [0.47, -0.63, -1.66]]}], "infrared_active_frequencies_cm-1": [52, 67, 97, 101, 114, 134, 204, 234, 289, 315, 349, 407, 430, 468, 508, 561, 599, 720, 752, 822, 843, 916, 948, 1222, 1342, 1630, 1709, 1727, 3203, 3205], "permittivity_that_each_adds": [0.03, 0.08, 0.46, 0.32, 0.21, 0.05, 0.02, 0.01, 0.04, 0.17, 0.03, 0.02, 0.06, 0.08, 0.05, 0.02, 0.01, 0.0, 0.04, 0.07, 0.0, 0.02, 0.0, 0.02, 0.06, 0.0, 0.01, 0.07, 0.05, 0.02], "other_optical_frequencies_cm-1": [65, 80, 128, 138, 144, 239, 251, 296, 340, 351, 456, 475, 573, 588, 704, 804, 815, 843, 920, 921, 1226, 1378, 1648, 1711, 1790, 3203, 3206], "highest_polar_longitudinal_frequency_cm-1": 3304}, "structure": {"cell": {"a": 6.648, "b": 7.22, "c": 10.214, "beta": 91.55}, "sites": [["Rb", "2a", 0, 0, 0], ["Cr", "2d", 0, 0.5, 0.5], ["H", "8j", 0.1521, 0.1122, 0.4028], ["C", "8j", 0.129, 0.3922, 0.2541], ["O", "4i", 0.2107, 0, 0.4444], ["O", "8j", 0.064, 0.3204, 0.3622], ["O", "8j", 0.1883, 0.3047, 0.1612]], "relaxed_in": "r²SCAN+U (U = 1 eV on Cr)", "starting_structure": "a measured one from the Crystallography Open Database"}, "ground_state": {"method": "r²SCAN+U", "program": "dft", "energy_above_hull_meV_per_atom": 46, "magnetic_order": "ferromagnetic", "kind_of_order_is_decided_in_this_method": false}, "notes_on_the_results": {"notes": ["Of the 2.01 that the ions add to the mean permittivity, 0.46 comes from the vibration at 97 cm⁻¹ (kinetic energy 74% Rb and 18% O), 0.32 from that at 101 cm⁻¹ (62% O and 22% Rb) and 0.21 from that at 114 cm⁻¹ (76% O and 11% Cr). The polar vibrations' mean frequency, weighted by what each adds and taken over inverse squares, is 127 cm⁻¹. That leaves out those under 67 cm⁻¹, which together add only 0.03.", "The lowest optical vibration's kinetic energy is 54% Rb, 28% O and 17% Cr, and the highest one's 96% H.", "The structure's symmetry forbids piezoelectricity.", "For comparison, the crystal was relaxed again and calculated wholly in PBEsol, with a U of 2.8 eV on Cr. Its volume there is 0.4% larger. Its gap on the k-mesh is then 3.22 eV. That gives a mean electronic permittivity of 2.51 and a static one of 4.71, with the lowest vibration at 49 cm⁻¹. That relaxation, and any run in PBEsol with phonons or Berry phases, count in this record's times, but not in its values.", "The remaining notes are on the crystal's structure and ground state.", "The magnetic order is undecided, since the lowest states are too close to rank with confidence.", "The gap depends on the order: in r²SCAN+U and on the same k-points, another state, with opposed spins and no net moment, has a gap that is 0.08 eV wider."]}, "run_times": {"this_property": ["r²SCAN+U finite-difference Γ-point phonons with their ground state (20 atoms, 48 k-points, spin-polarised): 13 min on 16 vCPUs (Intel Xeon).", "r²SCAN+U single point with Berry-phase polarisation, 33 runs (20 atoms, 75 k-points, spin-polarised): 7 to 43 s each on 16 vCPUs, summing to 11 min.", "HSE06 single point (20 atoms, 12 k-points, spin-polarised): 33 s on 16 vCPUs (Intel Xeon).", "HSE06 DFPT permittivity and Born charges with their ground state (20 atoms, 12 k-points, further k-points of its own for the field's response, spin-polarised): 2.1 min on 16 vCPUs (Intel Xeon).", "PBEsol+U single point (20 atoms, 48 k-points, spin-polarised): 12 s on 4 vCPUs (AMD EPYC).", "PBEsol+U single point (20 atoms, 180 k-points, spin-polarised): 8 s on 16 vCPUs (AMD EPYC).", "PBEsol+U relaxation (20 atoms, 48 k-points, spin-polarised, 7 steps): 12 s on 16 vCPUs (AMD EPYC).", "PBEsol+U single point with band energies, 2 runs (20 atoms, 180 k-points, spin-polarised): 15 s (bands at 42 k-points) and 16 s (bands at 72 k-points) on 16 vCPUs (AMD EPYC).", "PBEsol+U DFPT Γ-point phonons, permittivity and Born charges with their ground state (20 atoms, 48 k-points, further k-points of its own for the field's response, spin-polarised): 90 s on 16 vCPUs (Intel Xeon).", "Together these used 7.6 vCPU-hours."]}}